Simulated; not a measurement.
{"formula": "Ba2Cu2P2Te2O13", "space_group": "C2/c", "property": "band gap", "method": {"name": "HSE06, without phonons or spin–orbit coupling, but for the values that name the coupling", "program": "dft", "known_error": "In our tests on nine magnetic oxides of copper, HSE06's gap was always wider than the measured one, by 1.4 eV on average."}, "notes": ["The least direct gap is taken within one spin.", "Excitations within a partly filled d shell can absorb light far below this gap.", "That is with the moments along c, and is only an estimate, since a magnet's band edges may be other states in the two methods.", "Coordinates of k are in the reciprocal axes of the conventional cell.", "The remaining notes are on the crystal's structure and ground state.", "r²SCAN can choose the wrong magnetic order, or give one to a crystal that really has none."], "values": {"band_gap_eV": 3.81, "gap_type": "between opposite spins", "valence_top_at": "zone-boundary point k = (1, 0, 0)", "conduction_bottom_at": "zone-boundary point k = (1, 0, 0)", "least_direct_gap_eV": 3.97, "least_direct_gap_at": "zone-boundary point k = (1, 0, 0)", "band_gap_with_spin_orbit_eV": 3.8, "sizes_of_the_largest_moments_within_atomic_spheres_μB": {"Cu": 0.77}}, "structure": {"cell": {"a": 17.657, "b": 7.375, "c": 9.192, "beta": 99.95}, "sites": [["Ba", "8f", 0.1439, 0.1304, 0.6069], ["Cu", "4c", 0.25, 0.25, 0], ["Cu", "4e", 0, 0.1923, 0.25], ["P", "8f", 0.1637, 0.3325, 0.2676], ["Te", "8f", 0.0587, 0.3459, 0.9293], ["O", "4e", 0, 0.7821, 0.25], ["O", "8f", 0.0001, 0.2074, 0.46], ["O", "8f", 0.1109, 0.1679, 0.2879], ["O", "8f", 0.1155, 0.4705, 0.1627], ["O", "8f", 0.1413, 0.1878, 0.9297], ["O", "8f", 0.1962, 0.4131, 0.4177], ["O", "8f", 0.2316, 0.2573, 0.1993]], "relaxed_in": "r²SCAN", "starting_structure": "a measured one from the Crystallography Open Database"}, "ground_state": {"method": "r²SCAN", "program": "dft", "energy_above_hull_meV_per_atom": 0, "band_gap_eV": 1.68, "band_gap_with_spin_orbit_eV": 1.67, "magnetic_order": "ferrimagnetic"}, "notes_on_the_results": {"notes": ["The valence top is in the spin of the negative moments, and the conduction bottom in the other.", "The gap with spin–orbit coupling is HSE06's, less the 0.01 eV that the coupling takes from the gap in r²SCAN on this structure.", "The remaining notes are on the crystal's structure and ground state.", "Its opposed Cu moments are equal, as in an antiferromagnet, and it counts as ferrimagnetic only because no symmetry relates their sites."]}, "run_times": {"this_property": ["HSE06 single point with band energies (42 atoms, 15 k-points, bands at 7 k-points, spin-polarised): 2.0 min on 32 vCPUs (AMD EPYC)."]}}